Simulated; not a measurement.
{"formula": "BiSI", "space_group": "Pnma", "property": "the gap and the moments in HISS, a hybrid with two range separations", "method": {"name": "a middle-range hybrid, starting from the crystal as relaxed in r²SCAN+rVV10", "program": "dft", "run_in": "HISS", "in_general": "HISS has exact exchange only at middle range (Lucero et al., 2012). Spin–orbit coupling and zero-point motion are left out. Allowing for those, in our tests it usually beat HSE06 in main-group semiconductors above 1.5 eV (tetrahedral ones mostly within 0.3), copper and silver halides, and wide-gap ionic crystals, though there it stays too narrow. Narrower gaps were too wide, and transition-metal oxides' by up to 3 eV. The DFT code gives the levels and the moments, and our own scripts find the band edges among them.", "caveats": ["Spin–orbit coupling, which is left out, may narrow this gap. In our tests on 266 insulators with bismuth, pooled over methods from PBE and r²SCAN to hybrids and G₀W₀, it took 0.45 eV off the gap in the median, and up to 1.7.", "The authors of HISS fitted its three parameters partly to the band gaps of a small set of solids, and this crystal may have been among them."]}, "notes": ["The DFT code calculated the crystal as relaxed in r²SCAN+rVV10, with no atom moved, in HISS, which has exact exchange only at middle range, on PBE: at most 36%, where two electrons are 0.8 Å apart, and none where they meet or are far apart."], "values": {"band_gap_by_HISS_in_eV": 2.76, "excess_of_the_least_direct_gap_over_the_band_gap_by_HISS_in_eV": 0.03}, "structure": {"cell": {"a": 8.578, "b": 4.174, "c": 10.357}, "sites": [["Bi", "4c", 0.1298, 0.25, 0.1232], ["S", "4c", 0.3409, 0.25, 0.4521], ["I", "4c", 0.5094, 0.25, 0.8287]], "relaxed_in": "r²SCAN+rVV10", "starting_structure": "a measured one from the Crystallography Open Database"}, "notes_on_the_results": {"notes": ["Band gap (HISS): 2.76 eV, indirect, from a point near k = (0, 0, 0.41) to a point near k = (0.25, 0, 0.42). At their nearest, the two edges' k-points lie 0.18 Å⁻¹ apart. The least direct gap is 2.79 eV, at a point near k = (0.21, 0, 0.4). Spin–orbit coupling, which is left out, may narrow this gap. In our tests on 266 insulators with bismuth, pooled over methods from PBE and r²SCAN to hybrids and G₀W₀, it took 0.45 eV off the gap in the median, and up to 1.7. r²SCAN+rVV10's own gap is 2.07 eV, and its least direct gap is 2.09 eV. Here k is in the reciprocal axes of the conventional cell."]}, "run_times": {"this_calculation": ["HISS single point with band energies (12 atoms, 32 k-points, bands at 6 k-points): 2.0 min on 16 vCPUs (AMD EPYC)."]}}